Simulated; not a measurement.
{"formula": "Ca2Ni3Si2", "space_group": "C2/m", "property": "electric field gradients and quadrupole couplings", "method": {"name": "r²SCAN", "program": "our DFT code", "known_error": "In our tests on 74 crystals, 83 quadrupole couplings of various elements lay typically 10% from the measured ones, and within 25% four times in five, though small ones can be far off."}, "notes": ["The gradients are for atoms at rest. Vzz is the tensor's principal value of largest size. A coupling is the size of eQVzz/h, for the isotope's tabulated quadrupole moment Q (Stone, IAEA, INDC(NDS)-0833, 2021). A site's number counts its element's sites in the structure's order."], "caution": "Some of these results are doubtful; see the notes after them.", "structure": {"cell": {"a": 10.716, "b": 3.771, "c": 6.641, "beta": 118.34}, "sites": [["Ca", "4i", 0.3649, 0, 0.2468], ["Ni", "2a", 0, 0, 0], ["Ni", "4i", 0.1611, 0, 0.4246], ["Si", "4i", 0.3684, 0, 0.7777]], "relaxed_in": "r²SCAN", "starting_structure": "a calculated one from the Alexandria database"}, "values": {"sites": {"Ca": {"Vzz_1e21_V_per_m2": -3.49, "asymmetry": 0.94, "Vzz_axis": "towards a neighbouring Ni", "isotope": "43Ca", "quadrupole_coupling_size_MHz": 3.45, "highest_NQR_line_MHz": 0.669}, "Ni1": {"Vzz_1e21_V_per_m2": -5.19, "asymmetry": 0.17, "isotope": "61Ni", "quadrupole_coupling_size_MHz": 20.3, "highest_NQR_line_MHz": 10.2}, "Ni2": {"Vzz_1e21_V_per_m2": 3.3, "asymmetry": 0.65, "isotope": "61Ni", "quadrupole_coupling_size_MHz": 12.9, "highest_NQR_line_MHz": 6.91}, "Si": {"Vzz_1e21_V_per_m2": -2.52, "asymmetry": 0.55}}}, "ground_state": {"method": "r²SCAN", "program": "our DFT code", "energy_above_hull_meV_per_atom": 52, "magnetic_order": "none"}, "notes_on_the_results": {"notes": ["The gradient at Ni1 and Ni2 is less sure than the known error says. In our repeats of gradients over 0.3 × 10²¹ V/m² that passed our other checks, our DFT code's and VASP's sizes differed by over a quarter at 17 of 48 sites of Ni and 12 of 44 of Ir, against 4% of all others.", "At Ni1, Ni2 and Si, a coarser mesh of k-points may change the gradient by up to a quarter, or by 0.04 × 10²¹ V/m² where it is small.", "Where the asymmetry is near 1, Vzz's sign and axis say little.", "The remaining notes are on the crystal's structure and ground state.", "Another structure of this formula, one built by analogy with a form of Ca₂Ni₃Ge₂, in space group Pmma, lies 43 meV per atom below the crystal."]}, "run_times": {"this_property": ["Our DFT code, r²SCAN single point with electric field gradients, 2 runs (7 atoms): 10 s (1,600 k-points) and 21 s (3,600 k-points) on 16 vCPUs (AMD EPYC)."]}}